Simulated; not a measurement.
{"material": "ZrGe₂ on 6H-SiC(0001)", "family": "contacts to silicon carbide", "design": {"semiconductor": "6H-SiC", "face": "(0001)", "contact": "ZrGe2"}, "name": "ZrGe₂ on 6H-SiC(0001)", "semiconductor": "6H-SiC", "semiconductor_face": "(0001)", "contact": "ZrGe2", "contact_structure": "C49", "contact_space_group": "Cmcm", "spin": "none, so any magnetic order is left out", "terminating_element": null, "segregated_element": null, "method": "Periodic cells of alternating semiconductor and contact, each with two interfaces and its own orientation of the contact, which takes the strain. The learned potential PET-MAD chose each cell's endings and arrangement. Our DFT code then relaxed all but the semiconductor's middle in r²SCAN (PAW, 480 eV). A barrier joins r²SCAN's Fermi level to the bulk's HSE06 band edges through the electrostatic potential in that middle, with spin–orbit coupling in the valence edge. It is the named face's, and the interface energy is the mean of that face's and the opposite one's. The interface energy is against the bulk semiconductor and the strained contact, whose strain energy is the learned potential's, at the chemical potentials given, which are in the middle of any range that is left free, and against the pure element for any added atoms. That with no reservoir has each cell at the potentials that favour it least, of those that the two crystals allow. A relaxation has settled once its forces are under 0.12 eV/Å and the next step promises under 0.03 eV, or once they are under 0.35 eV/Å and two steps have gained under 0.03 eV.", "check_against_measurements": {"summary": "This method failed its comparison with measurements on such contacts. Against 8 published barriers of cleanly laid or reacted contacts on bare 6H-SiC, it was 0.39 eV off (root mean square), and 0.18 eV too high on average. Seven more, on oxygen-covered 3C-SiC, were 0.71 eV too low. Over all 15, the difference between two contacts was 0.51 eV off, which is worse than the 0.41 eV of predicting none, and had the right sign in only 12 of 23 pairs that differ by 0.2 eV or more. Most compounds, and interface energies, are unchecked. The calculated gaps are 0.11 to 0.14 eV under the measured ones in Hara's thesis (Kyoto University). So these values are this method's, and aren't known to be a real contact's.", "properties": {}}, "notes": ["on this polar face the barrier is rough, as the potential's slope in the semiconductor's middle is followed in a straight line to the face", "every interface is clean and at 0 K; the search lets the outer 3 to 4 Å of each crystal mix, which for a reactive metal can take up most or all of the contact, as that may be only 11 Å thick", "the search is short and can miss the lowest arrangement, and the barriers have no image lowering or band bending", "the k-mesh is shifted to leave out the zone's centre, so states at a band's very edge aren't sampled; a negative barrier means that the Fermi level lies in the band, and its size is rough", "VASP supplied the band edges' small steps from the k-mesh to the true extrema, and the spin–orbit shift", "the search could add or remove outer atoms, so the element that meets the contact needn't be the one that usually ends this face"], "electron_barrier_eV": 1.11, "hole_barrier_eV": 1.8, "hse06_band_gap_eV": 2.91, "interface_energy_J_per_m2": 1.6, "interface_energy_with_no_reservoir_J_per_m2": 2.45, "values_are": "means over the cells", "cells_without_a_result": 0, "barrier_standard_error_eV": 0.19, "barrier_standard_error_is": "from the 0.27 eV by which such a contact's cells usually scatter", "chemical_potentials_against_the_elements_eV": {"Si": -0.36, "C": -0.36, "Zr": -0.94, "Ge": -0.47}, "cells": [{"contact_face": "(010)", "contact_strains_percent": [-0.5, -4.4], "area_angstrom2": 41.0, "formula": "C45Ge24Si45Zr17", "electron_barrier_eV": 1.17, "hole_barrier_eV": 1.74, "interface_energy_J_per_m2": 1.61, "rough_electron_barrier_at_the_opposite_face_eV": 0.6, "k_mesh": [6, 4, 1], "largest_force_eV_per_angstrom": 0.102, "relaxation_settled": true, "thickest_mixed_layer_angstrom": 0.0, "contact_atoms": 41, "contact_atoms_over_3.6_angstrom_from_the_semiconductors": 30, "structure_from_the_learned_potential": {"lattice_angstrom": [[0.0, 5.329, 0.0], [-7.692, -2.664, 0.0], [2.533, 2.971, 40.508]], "species": ["Ge", "Ge", "Ge", "Ge", "Ge", "Ge", "Zr", "Zr", "Zr", "Zr", "Zr", "C", "C", "C", "C", "C", "Si", "Si", "Si", "Si", "Si", "C", "C", "C", "C", "C", "Si", "Si", "Si", "Si", "Si", "C", "C", "C", "C", "C", "Si", "Si", "Si", "Si", "Si", "C", "C", "C", "C", "C", "Si", "Si", "Si", "Si", "Si", "C", "C", "C", "C", "C", "Si", "Si", "Si", "Si", "Si", "C", "C", "C", "C", "C", "Si", "Si", "Si", "Si", "Si", "C", "C", "C", "C", "C", "Si", "Si", "Si", "Si", "Si", "C", "C", "C", "C", "C", "Si", "Si", "Si", "Si", "Si", "C", "C", "C", "C", "C", "Si", "Si", "Si", "Si", "Si", "Ge", "Zr", "Zr", "Zr", "Ge", "Ge", "Ge", "Ge", "Ge", "Zr", "Zr", "Zr", "Ge", "Ge", "Ge", "Ge", "Ge", "Ge", "Zr", "Zr", "Zr", "Ge", "Ge", "Ge", "Ge", "Ge", "Ge", "Zr", "Zr", "Zr"], "cartesian_positions_angstrom": [[-2.305, 1.275, -14.586], [-2.329, 3.934, -14.582], [-4.859, -1.34, -14.49], [-7.471, -1.338, -14.488], [-7.478, 1.306, -14.468], [-4.842, 1.3, -14.467], [-1.479, 2.672, -12.253], [-3.135, 0.01, -12.251], [-6.153, 0.011, -12.223], [-4.602, 2.688, -12.069], [-0.008, 0.024, -12.065], [-1.544, 0.89, -10.409], [-3.073, 3.556, -10.408], [-7.69, 0.881, -10.391], [-4.618, 0.882, -10.391], [-6.154, -1.766, -10.389], [-1.551, 4.436, -9.754], [-3.065, 1.772, -9.753], [-4.611, -0.876, -9.734], [-6.154, 1.767, -9.736], [-0.005, 1.789, -9.734], [-1.54, 4.441, -7.874], [-3.077, 1.776, -7.874], [-6.154, 1.775, -7.865], [-4.615, -0.891, -7.863], [-0.003, 1.774, -7.863], [-3.076, 0.0, -7.229], [-1.541, 2.665, -7.229], [-0.003, -0.002, -7.228], [-4.614, 2.662, -7.228], [-6.154, -0.003, -7.225], [-6.155, -0.001, -5.346], [-3.077, 0.001, -5.348], [-4.616, 2.664, -5.347], [-0.002, -0.001, -5.347], [-1.54, 2.665, -5.348], [-0.002, 1.776, -4.714], [-4.615, -0.888, -4.714], [-6.154, 1.776, -4.714], [-1.54, 4.441, -4.714], [-3.077, 1.777, -4.714], [0.0, 1.776, -2.831], [-4.615, -0.888, -2.831], [-6.153, 1.776, -2.831], [-1.538, 4.441, -2.831], [-3.077, 1.776, -2.831], [-1.538, 0.888, -2.204], [-6.153, -1.776, -2.204], [0.0, 3.553, -2.204], [-3.077, 3.553, -2.204], [-4.615, 0.888, -2.204], [-1.538, 0.888, -0.317], [-6.153, -1.776, -0.317], [0.0, 3.553, -0.317], [-3.077, 3.553, -0.317], [-4.615, 0.888, -0.317], [-6.153, 0.0, 0.314], [-3.077, 0.0, 0.314], [-4.615, 2.664, 0.314], [0.0, 0.0, 0.314], [-1.538, 2.664, 0.314], [-6.153, 0.0, 2.206], [-3.077, 0.0, 2.206], [-4.615, 2.664, 2.206], [0.0, 0.0, 2.206], [-1.538, 2.664, 2.206], [-1.538, 0.888, 2.831], [-6.153, -1.776, 2.831], [0.0, 3.553, 2.831], [-3.077, 3.553, 2.831], [-4.615, 0.888, 2.831], [-1.54, 0.883, 4.726], [-6.153, -1.768, 4.719], [-0.003, 3.557, 4.723], [-3.075, 3.548, 4.726], [-4.61, 0.892, 4.723], [-0.006, 1.78, 5.34], [-4.609, -0.885, 5.341], [-6.152, 1.784, 5.332], [-1.544, 4.436, 5.358], [-3.071, 1.772, 5.358], [-6.152, 1.792, 7.213], [-0.009, 1.781, 7.23], [-4.607, -0.883, 7.232], [-1.552, 4.433, 7.269], [-3.064, 1.769, 7.271], [-6.154, 0.012, 7.813], [-0.004, 5.331, 7.844], [-4.61, 2.669, 7.849], [-3.089, -0.003, 7.905], [-1.527, 2.661, 7.905], [-6.155, 0.011, 9.676], [-0.013, 5.321, 9.734], [-4.601, 2.666, 9.744], [-3.102, -0.012, 9.867], [-1.514, 2.65, 9.869], [-6.152, 1.775, 10.329], [-7.601, -0.924, 10.385], [-4.706, -0.91, 10.393], [-1.529, 4.457, 10.437], [-3.085, 1.792, 10.444], [-6.176, 0.547, 12.679], [-1.145, 2.789, 12.625], [-3.521, 0.196, 12.649], [-6.131, 3.189, 12.809], [-0.986, 0.141, 13.225], [-3.615, 2.905, 13.425], [-4.977, 1.499, 14.973], [-7.456, -0.98, 14.992], [-2.33, 4.302, 15.128], [-7.479, 1.645, 15.949], [-4.911, -1.097, 15.954], [-2.348, 1.621, 15.938], [-6.19, 2.938, 18.143], [-3.627, 0.267, 18.133], [-1.061, 2.942, 18.14], [-1.061, 0.284, 18.147], [-6.191, 0.277, 18.139], [-3.625, 2.927, 18.14], [-7.474, -1.054, 20.358], [-4.911, 1.602, 20.356], [-2.346, 4.276, 20.351], [-7.475, 1.609, 21.188], [-4.91, -1.064, 21.176], [-2.348, 1.614, 21.181], [-6.194, 2.944, 22.931], [-3.633, 0.277, 22.916], [-1.07, 2.942, 22.933], [-6.181, 0.28, 23.73], [-3.633, 2.942, 23.82], [-1.084, 0.278, 23.731]]}, "structure_relaxed_in_r2scan": {"lattice_angstrom": [[0.0, 5.329, 0.0], [-7.692, -2.664, 0.0], [2.528, 2.995, 40.567]], "species": ["Ge", "Ge", "Ge", "Ge", "Ge", "Ge", "Zr", "Zr", "Zr", "Zr", "Zr", "C", "C", "C", "C", "C", "Si", "Si", "Si", "Si", "Si", "C", "C", "C", "C", "C", "Si", "Si", "Si", "Si", "Si", "C", "C", "C", "C", "C", "Si", "Si", "Si", "Si", "Si", "C", "C", "C", "C", "C", "Si", "Si", "Si", "Si", "Si", "C", "C", "C", "C", "C", "Si", "Si", "Si", "Si", "Si", "C", "C", "C", "C", "C", "Si", "Si", "Si", "Si", "Si", "C", "C", "C", "C", "C", "Si", "Si", "Si", "Si", "Si", "C", "C", "C", "C", "C", "Si", "Si", "Si", "Si", "Si", "C", "C", "C", "C", "C", "Si", "Si", "Si", "Si", "Si", "Ge", "Zr", "Zr", "Zr", "Ge", "Ge", "Ge", "Ge", "Ge", "Zr", "Zr", "Zr", "Ge", "Ge", "Ge", "Ge", "Ge", "Ge", "Zr", "Zr", "Zr", "Ge", "Ge", "Ge", "Ge", "Ge", "Ge", "Zr", "Zr", "Zr"], "cartesian_positions_angstrom": [[-2.314, 1.297, -14.603], [-2.317, 3.968, -14.594], [-4.854, -1.351, -14.513], [-7.478, -1.341, -14.522], [-7.464, 1.316, -14.511], [-4.85, 1.306, -14.505], [-1.489, 2.659, -12.226], [-3.122, -0.003, -12.217], [-6.152, -0.017, -12.187], [-4.612, 2.673, -12.074], [0.006, 0.019, -12.083], [-1.543, 0.89, -10.4], [-3.071, 3.555, -10.398], [-7.693, 0.885, -10.389], [-4.616, 0.884, -10.388], [-6.153, -1.768, -10.383], [-1.546, 4.438, -9.763], [-3.066, 1.774, -9.764], [-4.609, -0.878, -9.751], [-6.154, 1.769, -9.753], [-0.005, 1.786, -9.753], [-1.538, 4.442, -7.87], [-3.077, 1.778, -7.871], [-6.153, 1.777, -7.866], [-4.614, -0.889, -7.865], [-0.002, 1.776, -7.866], [-3.075, 0.002, -7.237], [-1.54, 2.666, -7.237], [-0.001, 0.0, -7.237], [-4.614, 2.664, -7.237], [-6.153, -0.001, -7.236], [-6.153, -0.0, -5.344], [-3.076, 0.001, -5.344], [-4.615, 2.664, -5.344], [-0.0, -0.0, -5.344], [-1.539, 2.665, -5.344], [-0.0, 1.776, -4.718], [-4.614, -0.888, -4.718], [-6.153, 1.776, -4.717], [-1.538, 4.441, -4.717], [-3.077, 1.777, -4.717], [0.0, 1.776, -2.831], [-4.615, -0.888, -2.831], [-6.153, 1.776, -2.831], [-1.538, 4.441, -2.831], [-3.077, 1.776, -2.831], [-1.538, 0.888, -2.204], [-6.153, -1.776, -2.204], [0.0, 3.553, -2.204], [-3.077, 3.553, -2.204], [-4.615, 0.888, -2.204], [-1.538, 0.888, -0.317], [-6.153, -1.776, -0.317], [0.0, 3.553, -0.317], [-3.077, 3.553, -0.317], [-4.615, 0.888, -0.317], [-6.153, 0.0, 0.314], [-3.077, 0.0, 0.314], [-4.615, 2.664, 0.314], [0.0, 0.0, 0.314], [-1.538, 2.664, 0.314], [-6.153, 0.0, 2.206], [-3.077, 0.0, 2.206], [-4.615, 2.664, 2.206], [0.0, 0.0, 2.206], [-1.538, 2.664, 2.206], [-1.538, 0.888, 2.831], [-6.153, -1.776, 2.831], [0.0, 3.553, 2.831], [-3.077, 3.553, 2.831], [-4.615, 0.888, 2.831], [-1.536, 0.882, 4.716], [-6.152, -1.773, 4.712], [-0.001, 3.553, 4.714], [-3.077, 3.547, 4.715], [-4.611, 0.889, 4.714], [-0.001, 1.778, 5.342], [-4.612, -0.887, 5.342], [-6.152, 1.78, 5.339], [-1.543, 4.433, 5.349], [-3.069, 1.77, 5.35], [-6.15, 1.783, 7.212], [0.002, 1.776, 7.224], [-4.614, -0.888, 7.221], [-1.548, 4.428, 7.242], [-3.061, 1.766, 7.243], [-6.151, 0.009, 7.848], [-0.005, 5.326, 7.847], [-4.605, 2.663, 7.85], [-3.088, -0.01, 7.881], [-1.522, 2.654, 7.888], [-6.148, 0.017, 9.712], [-0.013, 5.316, 9.714], [-4.592, 2.652, 9.716], [-3.096, -0.021, 9.811], [-1.507, 2.644, 9.834], [-6.145, 1.786, 10.408], [-7.595, -0.937, 10.413], [-4.691, -0.931, 10.418], [-1.529, 4.456, 10.406], [-3.081, 1.78, 10.424], [-6.213, 0.431, 13.244], [-1.14, 2.87, 12.694], [-3.593, 0.248, 12.736], [-6.157, 3.075, 12.842], [-1.034, 0.219, 13.381], [-3.634, 2.92, 13.523], [-4.941, 1.591, 15.211], [-7.476, -1.0, 15.128], [-2.338, 4.321, 15.178], [-7.476, 1.645, 16.042], [-4.913, -1.059, 16.013], [-2.346, 1.649, 16.02], [-6.196, 2.966, 18.223], [-3.634, 0.299, 18.213], [-1.069, 2.968, 18.222], [-1.069, 0.309, 18.224], [-6.199, 0.3, 18.23], [-3.632, 2.963, 18.222], [-7.478, -1.028, 20.436], [-4.913, 1.628, 20.428], [-2.355, 4.297, 20.426], [-7.48, 1.636, 21.252], [-4.912, -1.034, 21.253], [-2.352, 1.632, 21.252], [-6.194, 2.969, 22.976], [-3.633, 0.306, 22.973], [-1.073, 2.968, 22.97], [-6.187, 0.302, 23.767], [-3.632, 2.971, 23.889], [-1.078, 0.304, 23.772]]}}, {"contact_face": "(010)", "contact_strains_percent": [6.8, -6.6], "area_angstrom2": 57.4, "formula": "C63Ge32Si63Zr22", "electron_barrier_eV": 1.05, "hole_barrier_eV": 1.86, "interface_energy_J_per_m2": 1.58, "rough_electron_barrier_at_the_opposite_face_eV": 0.84, "k_mesh": [4, 4, 1], "largest_force_eV_per_angstrom": 0.074, "relaxation_settled": true, "thickest_mixed_layer_angstrom": 0.0, "contact_atoms": 54, "contact_atoms_over_3.6_angstrom_from_the_semiconductors": 40, "structure_from_the_learned_potential": {"lattice_angstrom": [[-1.538, 7.993, 0.0], [-6.153, -5.329, 0.0], [1.834, 3.009, 40.032]], "species": ["Ge", "Ge", "Ge", "Ge", "Ge", "Ge", "Ge", "Ge", "Zr", "Zr", "Zr", "Zr", "Zr", "Zr", "C", "C", "C", "C", "C", "C", "C", "Si", "Si", "Si", "Si", "Si", "Si", "Si", "C", "C", "C", "C", "C", "C", "C", "Si", "Si", "Si", "Si", "Si", "Si", "Si", "C", "C", "C", "C", "C", "C", "C", "Si", "Si", "Si", "Si", "Si", "Si", "Si", "C", "C", "C", "C", "C", "C", "C", "Si", "Si", "Si", "Si", "Si", "Si", "Si", "C", "C", "C", "C", "C", "C", "C", "Si", "Si", "Si", "Si", "Si", "Si", "Si", "C", "C", "C", "C", "C", "C", "C", "Si", "Si", "Si", "Si", "Si", "Si", "Si", "C", "C", "C", "C", "C", "C", "C", "Si", "Si", "Si", "Si", "Si", "Si", "Si", "C", "C", "C", "C", "C", "C", "C", "Si", "Si", "Si", "Si", "Si", "Si", "Si", "C", "C", "C", "C", "C", "C", "C", "Si", "Si", "Si", "Si", "Si", "Si", "Si", "Zr", "Zr", "Zr", "Ge", "Zr", "Ge", "Ge", "Ge", "Ge", "Ge", "Ge", "Ge", "Zr", "Zr", "Zr", "Zr", "Ge", "Ge", "Ge", "Ge", "Ge", "Ge", "Ge", "Ge", "Zr", "Zr", "Zr", "Zr", "Ge", "Ge", "Ge", "Ge", "Ge", "Ge", "Ge", "Ge", "Zr", "Zr", "Zr", "Zr"], "cartesian_positions_angstrom": [[-6.773, 1.272, -14.493], [-4.395, -1.388, -14.453], [-0.872, 3.867, -14.425], [-4.177, 1.214, -14.401], [-1.277, 1.229, -14.401], [-6.302, 3.841, -14.37], [-3.467, 3.945, -14.23], [-3.23, 6.513, -14.218], [-2.985, -0.006, -12.215], [-6.077, -0.027, -12.196], [-1.539, 7.921, -12.18], [-4.643, 2.724, -12.096], [-1.649, 2.748, -12.091], [-4.52, -2.618, -12.059], [-1.494, 6.235, -10.429], [-1.537, 0.872, -10.416], [-6.17, -1.772, -10.409], [-4.604, 0.889, -10.399], [-3.104, -1.744, -10.398], [-6.15, 3.556, -10.383], [-3.092, 3.515, -10.377], [-1.53, -0.932, -9.787], [-1.575, 4.48, -9.783], [-6.156, -3.559, -9.762], [-4.575, 4.467, -9.755], [-6.145, 1.779, -9.723], [-4.629, -0.869, -9.717], [-3.074, 1.75, -9.713], [-1.534, -0.894, -7.889], [-1.544, 4.443, -7.887], [-6.158, -3.552, -7.88], [-4.616, 4.446, -7.871], [-6.147, 1.778, -7.852], [-4.626, -0.887, -7.85], [-3.075, 1.764, -7.848], [-0.004, -0.001, -7.238], [-1.538, 2.668, -7.237], [-3.076, 5.33, -7.235], [-4.619, -2.668, -7.233], [-3.072, -0.012, -7.228], [-4.612, 2.668, -7.226], [-6.163, -0.0, -7.226], [-4.617, -2.666, -5.348], [-6.158, 0.0, -5.344], [-3.077, -0.005, -5.345], [-4.614, 2.665, -5.344], [-0.003, 0.0, -5.35], [-1.538, 2.667, -5.35], [-3.078, 5.329, -5.348], [-6.155, -3.553, -4.717], [-1.54, 4.441, -4.715], [-4.617, -0.889, -4.716], [-6.155, 1.777, -4.717], [-1.538, -0.889, -4.715], [-3.076, 1.775, -4.717], [-4.615, 4.441, -4.716], [-6.153, -3.553, -2.831], [-1.538, 4.441, -2.831], [-4.615, -0.888, -2.831], [-6.153, 1.776, -2.831], [-1.538, -0.888, -2.831], [-3.077, 1.776, -2.831], [-4.615, 4.441, -2.831], [-1.538, 0.888, -2.204], [-3.077, 3.553, -2.204], [-6.153, -1.776, -2.204], [-1.538, 6.217, -2.204], [-3.077, -1.776, -2.204], [-4.615, 0.888, -2.204], [-6.153, 3.553, -2.204], [-1.538, 0.888, -0.317], [-3.077, 3.553, -0.317], [-6.153, -1.776, -0.317], [-1.538, 6.217, -0.317], [-3.077, -1.776, -0.317], [-4.615, 0.888, -0.317], [-6.153, 3.553, -0.317], [-4.615, -2.664, 0.314], [-6.153, 0.0, 0.314], [-3.077, 0.0, 0.314], [-4.615, 2.664, 0.314], [0.0, 0.0, 0.314], [-1.538, 2.664, 0.314], [-3.077, 5.329, 0.314], [-4.615, -2.664, 2.206], [-6.153, 0.0, 2.206], [-3.077, 0.0, 2.206], [-4.615, 2.664, 2.206], [0.0, 0.0, 2.206], [-1.538, 2.664, 2.206], [-3.077, 5.329, 2.206], [-1.538, 0.888, 2.831], [-3.077, 3.553, 2.831], [-6.153, -1.776, 2.831], [-1.538, 6.217, 2.831], [-3.077, -1.776, 2.831], [-4.615, 0.888, 2.831], [-6.153, 3.553, 2.831], [-1.537, 0.893, 4.721], [-3.08, 3.555, 4.726], [-6.154, -1.774, 4.72], [-1.534, 6.223, 4.721], [-3.081, -1.779, 4.728], [-4.613, 0.884, 4.726], [-6.151, 3.55, 4.723], [-6.147, -3.549, 5.339], [-1.538, 4.447, 5.339], [-4.621, -0.893, 5.355], [-6.145, 1.774, 5.35], [-1.539, -0.885, 5.334], [-3.079, 1.778, 5.344], [-4.621, 4.438, 5.356], [-1.537, -0.88, 7.217], [-1.539, 4.451, 7.23], [-6.143, -3.546, 7.228], [-3.076, 1.776, 7.237], [-6.136, 1.774, 7.256], [-4.626, 4.435, 7.264], [-4.628, -0.898, 7.266], [-1.531, 2.668, 7.833], [-3.083, 5.341, 7.839], [-7.685, 2.671, 7.834], [-3.078, -0.004, 7.851], [-6.166, 0.003, 7.883], [-4.596, 2.66, 7.898], [-4.623, -2.671, 7.902], [-1.521, 2.665, 9.706], [-3.095, 5.35, 9.718], [-7.676, 2.674, 9.71], [-3.085, -0.016, 9.74], [-6.18, 0.003, 9.831], [-4.577, 2.652, 9.865], [-4.632, -2.679, 9.878], [-1.61, 4.414, 10.363], [-1.519, -0.88, 10.377], [-2.975, 1.723, 10.405], [-6.168, 1.804, 10.399], [-6.211, -3.59, 10.418], [-4.62, -0.862, 10.412], [-4.573, 4.46, 10.414], [-6.713, 0.219, 12.603], [-4.603, -2.562, 12.609], [-3.892, 2.851, 12.713], [-3.357, 5.626, 12.87], [-1.45, 0.338, 12.868], [-1.134, 2.974, 12.983], [-6.514, 2.82, 13.096], [-4.118, 0.138, 13.103], [-2.24, 4.286, 14.914], [-2.938, -1.142, 14.968], [-6.073, -3.698, 14.965], [-5.276, 1.567, 15.003], [-5.671, -1.075, 15.76], [-4.922, 4.236, 15.79], [-1.798, 6.923, 15.791], [-2.595, 1.596, 15.804], [-4.128, 0.251, 17.914], [-1.057, 2.918, 17.921], [-6.44, 2.919, 17.927], [-3.362, 5.58, 17.916], [-4.521, -2.402, 17.994], [-1.437, 0.252, 17.998], [-6.821, 0.247, 17.992], [-3.747, 2.924, 18.004], [-2.971, -1.075, 20.148], [-6.054, -3.74, 20.165], [-5.282, 1.585, 20.155], [-2.204, 4.254, 20.164], [-5.663, -1.076, 20.901], [-2.59, 1.589, 20.88], [-1.813, 6.914, 20.883], [-4.905, 4.26, 20.885], [-4.538, -2.437, 22.706], [-1.449, 0.246, 22.681], [-6.827, 0.241, 22.712], [-3.779, 2.906, 22.67], [-1.076, 2.906, 23.493], [-4.118, 0.242, 23.392], [-3.36, 5.57, 23.416], [-6.509, 2.895, 23.474]]}, "structure_relaxed_in_r2scan": {"lattice_angstrom": [[-1.538, 7.993, 0.0], [-6.153, -5.329, 0.0], [1.823, 3.0, 40.083]], "species": ["Ge", "Ge", "Ge", "Ge", "Ge", "Ge", "Ge", "Ge", "Zr", "Zr", "Zr", "Zr", "Zr", "Zr", "C", "C", "C", "C", "C", "C", "C", "Si", "Si", "Si", "Si", "Si", "Si", "Si", "C", "C", "C", "C", "C", "C", "C", "Si", "Si", "Si", "Si", "Si", "Si", "Si", "C", "C", "C", "C", "C", "C", "C", "Si", "Si", "Si", "Si", "Si", "Si", "Si", "C", "C", "C", "C", "C", "C", "C", "Si", "Si", "Si", "Si", "Si", "Si", "Si", "C", "C", "C", "C", "C", "C", "C", "Si", "Si", "Si", "Si", "Si", "Si", "Si", "C", "C", "C", "C", "C", "C", "C", "Si", "Si", "Si", "Si", "Si", "Si", "Si", "C", "C", "C", "C", "C", "C", "C", "Si", "Si", "Si", "Si", "Si", "Si", "Si", "C", "C", "C", "C", "C", "C", "C", "Si", "Si", "Si", "Si", "Si", "Si", "Si", "C", "C", "C", "C", "C", "C", "C", "Si", "Si", "Si", "Si", "Si", "Si", "Si", "Zr", "Zr", "Zr", "Ge", "Zr", "Ge", "Ge", "Ge", "Ge", "Ge", "Ge", "Ge", "Zr", "Zr", "Zr", "Zr", "Ge", "Ge", "Ge", "Ge", "Ge", "Ge", "Ge", "Ge", "Zr", "Zr", "Zr", "Zr", "Ge", "Ge", "Ge", "Ge", "Ge", "Ge", "Ge", "Ge", "Zr", "Zr", "Zr", "Zr"], "cartesian_positions_angstrom": [[-6.71, 1.326, -14.482], [-4.373, -1.317, -14.447], [-0.851, 3.981, -14.439], [-3.994, 1.337, -14.401], [-1.241, 1.302, -14.444], [-6.267, 3.93, -14.419], [-3.5, 4.094, -14.197], [-3.164, 6.658, -14.271], [-3.043, -0.035, -12.156], [-6.073, -0.025, -12.165], [-1.509, 7.961, -12.189], [-4.608, 2.709, -12.091], [-1.632, 2.712, -12.116], [-4.561, -2.622, -12.068], [-1.498, 6.24, -10.409], [-1.534, 0.876, -10.416], [-6.165, -1.764, -10.399], [-4.608, 0.896, -10.389], [-3.099, -1.749, -10.386], [-6.151, 3.559, -10.4], [-3.081, 3.522, -10.377], [-1.522, -0.927, -9.784], [-1.566, 4.476, -9.786], [-6.156, -3.554, -9.775], [-4.577, 4.468, -9.766], [-6.152, 1.783, -9.734], [-4.624, -0.874, -9.726], [-3.067, 1.761, -9.725], [-1.535, -0.888, -7.882], [-1.54, 4.444, -7.881], [-6.154, -3.55, -7.882], [-4.613, 4.443, -7.873], [-6.143, 1.784, -7.852], [-4.623, -0.884, -7.849], [-3.071, 1.767, -7.849], [-0.001, 0.003, -7.242], [-1.534, 2.67, -7.241], [-3.073, 5.332, -7.242], [-4.615, -2.667, -7.241], [-3.071, -0.006, -7.232], [-4.609, 2.669, -7.231], [-6.16, 0.003, -7.232], [-4.615, -2.666, -5.346], [-6.155, 0.002, -5.341], [-3.075, -0.004, -5.341], [-4.611, 2.666, -5.34], [-0.0, 0.001, -5.347], [-1.535, 2.667, -5.345], [-3.076, 5.33, -5.346], [-6.152, -3.552, -4.719], [-1.538, 4.442, -4.718], [-4.616, -0.889, -4.719], [-6.153, 1.778, -4.719], [-1.537, -0.888, -4.718], [-3.074, 1.776, -4.719], [-4.614, 4.442, -4.718], [-6.153, -3.553, -2.831], [-1.538, 4.441, -2.831], [-4.615, -0.888, -2.831], [-6.153, 1.776, -2.831], [-1.538, -0.888, -2.831], [-3.077, 1.776, -2.831], [-4.615, 4.441, -2.831], [-1.538, 0.888, -2.204], [-3.077, 3.553, -2.204], [-6.153, -1.776, -2.204], [-1.538, 6.217, -2.204], [-3.077, -1.776, -2.204], [-4.615, 0.888, -2.204], [-6.153, 3.553, -2.204], [-1.538, 0.888, -0.317], [-3.077, 3.553, -0.317], [-6.153, -1.776, -0.317], [-1.538, 6.217, -0.317], [-3.077, -1.776, -0.317], [-4.615, 0.888, -0.317], [-6.153, 3.553, -0.317], [-4.615, -2.664, 0.314], [-6.153, 0.0, 0.314], [-3.077, 0.0, 0.314], [-4.615, 2.664, 0.314], [0.0, 0.0, 0.314], [-1.538, 2.664, 0.314], [-3.077, 5.329, 0.314], [-4.615, -2.664, 2.206], [-6.153, 0.0, 2.206], [-3.077, 0.0, 2.206], [-4.615, 2.664, 2.206], [0.0, 0.0, 2.206], [-1.538, 2.664, 2.206], [-3.077, 5.329, 2.206], [-1.538, 0.888, 2.831], [-3.077, 3.553, 2.831], [-6.153, -1.776, 2.831], [-1.538, 6.217, 2.831], [-3.077, -1.776, 2.831], [-4.615, 0.888, 2.831], [-6.153, 3.553, 2.831], [-1.538, 0.891, 4.716], [-3.081, 3.555, 4.721], [-6.157, -1.774, 4.714], [-1.54, 6.22, 4.714], [-3.082, -1.781, 4.723], [-4.612, 0.882, 4.719], [-6.154, 3.549, 4.717], [-6.15, -3.549, 5.343], [-1.542, 4.445, 5.345], [-4.622, -0.896, 5.357], [-6.148, 1.769, 5.344], [-1.543, -0.887, 5.342], [-3.078, 1.778, 5.348], [-4.623, 4.436, 5.359], [-1.544, -0.881, 7.219], [-1.546, 4.448, 7.23], [-6.144, -3.546, 7.227], [-3.076, 1.78, 7.233], [-6.14, 1.765, 7.231], [-4.623, 4.437, 7.261], [-4.624, -0.899, 7.261], [-1.531, 2.667, 7.854], [-3.084, 5.343, 7.868], [-7.683, 2.665, 7.832], [-3.082, 0.003, 7.87], [-6.168, -0.005, 7.878], [-4.606, 2.655, 7.891], [-4.621, -2.674, 7.911], [-1.518, 2.674, 9.722], [-3.089, 5.363, 9.742], [-7.668, 2.666, 9.683], [-3.092, -0.002, 9.746], [-6.18, -0.005, 9.813], [-4.594, 2.647, 9.822], [-4.625, -2.684, 9.884], [-1.614, 4.422, 10.408], [-1.517, -0.844, 10.426], [-2.992, 1.749, 10.436], [-6.181, 1.798, 10.392], [-6.216, -3.61, 10.44], [-4.618, -0.858, 10.418], [-4.56, 4.439, 10.436], [-6.677, 0.268, 12.696], [-4.468, -2.45, 12.682], [-3.724, 2.984, 12.847], [-3.268, 5.695, 13.18], [-1.408, 0.368, 12.867], [-0.997, 2.997, 13.18], [-6.413, 2.896, 13.108], [-4.068, 0.275, 13.31], [-2.13, 4.318, 15.068], [-2.89, -1.029, 15.146], [-5.975, -3.675, 15.043], [-5.253, 1.693, 15.101], [-5.602, -0.997, 15.836], [-4.841, 4.334, 15.87], [-1.779, 6.972, 15.874], [-2.551, 1.642, 15.872], [-4.086, 0.325, 18.011], [-0.996, 2.983, 18.016], [-6.393, 2.982, 18.024], [-3.297, 5.644, 18.022], [-4.456, -2.339, 18.063], [-1.388, 0.326, 18.085], [-6.761, 0.324, 18.073], [-3.692, 2.982, 18.075], [-2.93, -1.012, 20.244], [-6.005, -3.681, 20.256], [-5.242, 1.646, 20.247], [-2.151, 4.316, 20.252], [-5.614, -1.012, 20.951], [-2.543, 1.645, 20.957], [-1.773, 6.982, 20.966], [-4.85, 4.318, 20.934], [-4.473, -2.358, 22.75], [-1.399, 0.312, 22.788], [-6.776, 0.312, 22.775], [-3.725, 2.983, 22.736], [-1.011, 2.98, 23.527], [-4.07, 0.324, 23.418], [-3.319, 5.63, 23.479], [-6.448, 2.979, 23.505]]}}], "notes_on_the_results": {"notes": ["the search could add or remove atoms at the chemical potentials given, as if from a reservoir, and the interface energy includes what that gained; had the two crystals been their only source, with pure elements left over, the same cells would give 2.45 J/m², or less if those elements reacted in turn"]}, "run_times": ["structure search with the learned potential PET-MAD, 2 runs (131 to 180 atoms): 569 to 1,222 s each on 16 vCPUs (AMD EPYC).", "r²SCAN relaxation in our DFT code, 2 runs (131 to 180 atoms): 246 to 420 s each on 16 vCPUs (AMD EPYC, Intel Xeon).", "r²SCAN single point in our DFT code (131 atoms): 249 s on 16 vCPUs (AMD EPYC).", "r²SCAN single point in our DFT code (180 atoms): 146 s on 16 vCPUs (AMD EPYC)."]}